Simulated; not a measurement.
{"formula": "MoMnPt2", "space_group": "P4/mmm", "property": "altermagnetism and spin splitting", "method": {"name": "r²SCAN", "program": "dft", "known_error": "Its classing of a given order agreed with a second analysis for all 137 antiferromagnets in our tests, so it is as sure as the calculated order and structure."}, "notes": ["In the calculated order, spins are opposed in all of the Mn–Mn pairs at 2.76 Å and in none at 3.91 Å. The real crystal's pattern can be another.", "The values leave out spin–orbit coupling.", "The remaining notes are on the crystal's structure and ground state.", "r²SCAN can give a metal moments that are too large, or that the real one lacks, and can choose the wrong order."], "values": {"is_altermagnet": false, "largest_spin_moment_within_a_sphere_μB": 4.01}, "structure": {"cell": {"a": 2.765, "c": 7.82}, "sites": [["Mo", "1a", 0, 0, 0], ["Mn", "1b", 0, 0, 0.5], ["Pt", "2h", 0.5, 0.5, 0.2537]], "relaxed_in": "r²SCAN", "starting_structure": "a calculated one from the Alexandria database"}, "ground_state": {"method": "r²SCAN", "program": "dft", "energy_above_hull_meV_per_atom": 40, "magnetic_order": "antiferromagnetic"}, "notes_on_the_results": {"notes": ["It isn't an altermagnet, since a translation takes one spin's atoms to the other's, which makes the two spins' bands the same at every k-point. None of the orders that were searched is one."]}}